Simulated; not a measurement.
{"formula": "Ca4YbO(BO3)3", "space_group": "Cm", "property": "band gap", "method": {"name": "HSE06, without phonons or spin–orbit coupling", "program": "dft", "known_error": "We have no test on such magnets, and in our tests on 44 magnetic insulators of 3d metals HSE06 missed the measured gap by 0.7 eV on average."}, "notes": ["The least direct gap is taken within one spin.", "Spin–orbit coupling, which is left out, splits a partly filled f shell, and may change this gap markedly.", "Coordinates of k are in the reciprocal axes of the conventional cell.", "The remaining notes are on the crystal's structure and ground state.", "r²SCAN binds trivalent Yb too weakly, by about 0.6 eV for each Yb atom beyond its usual error, and divalent YbCl₂ by 0.4, in our tests against measurement. It also puts Yb's filled 4f levels too high, which narrows the gap of a compound of divalent Yb or closes it.", "r²SCAN can choose the wrong magnetic order, or give one to a crystal that really has none."], "caution": "The crystal's structure or ground state is in some doubt; see the notes after the results.", "structure": {"cell": {"a": 8.028, "b": 15.98, "c": 3.497, "beta": 101.17}, "sites": [["Ca", "4b", 0, 0.1117, 0], ["Ca", "4b", 0.1192, 0.3165, 0.3235], ["Yb", "2a", 0.3632, 0, 0.6778], ["B", "2a", 0.7288, 0, 0.3711], ["B", "4b", 0.3081, 0.1932, 0.7534], ["O", "2a", 0.1935, 0, 0.0979], ["O", "2a", 0.5534, 0, 0.275], ["O", "4b", 0.148, 0.1732, 0.5573], ["O", "4b", 0.3156, 0.4254, 0.4189], ["O", "4b", 0.332, 0.2677, 0.9527], ["O", "4b", 0.4432, 0.1396, 0.7468]], "relaxed_in": "r²SCAN", "starting_structure": "a calculated one from the Open Quantum Materials Database"}, "values": {"band_gap_eV": 4.68, "gap_type": "indirect", "valence_top_at": "Γ", "conduction_bottom_at": "zone-boundary point k = (0, 1, 0.5)", "least_direct_gap_eV": 4.77, "least_direct_gap_at": "Γ", "band_gap_with_spin_orbit_eV": null}, "ground_state": {"method": "r²SCAN", "program": "dft", "energy_above_hull_meV_per_atom": 9, "band_gap_eV": 0.88, "band_gap_with_spin_orbit_eV": 0.77, "magnetic_order": "ferromagnetic", "kind_of_order_is_decided_in_this_method": false}, "notes_on_the_results": {"notes": ["Both edges belong to the minority spin.", "HSE06 with spin–orbit coupling isn't set up here for magnets. The change that the coupling makes in r²SCAN would leave a gap of 4.57 eV, but what it does to this partly filled shell there needn't hold in HSE06.", "The remaining notes are on the crystal's structure and ground state.", "The magnetic order is undecided, since the lowest states are too close to rank with confidence."]}, "run_times": {"this_property": ["HSE06 single point with band energies (18 atoms, 45 k-points, bands at 6 k-points, spin-polarised): 10 min on 16 vCPUs (AMD EPYC)."]}}